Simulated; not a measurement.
{"what": "The passage of one Cu atom through monolayer 1H-WS₂ with one W vacancy.", "series": ["Metals through monolayer 1H-WS₂ with one W vacancy (the metal changes)", "Cu through openings in monolayer 1H-WS₂ (the opening changes)", "Cu through sheets with one metal vacancy (the sheet changes)"], "method": "Plane-wave PAW DFT in our DFT code, with a smooth cutoff about 450 eV, Gaussian smearing of 0.01 eV, a dipole correction and a search for lower electronic states at each minimum and top. Structures, and every value that names no other method, are from r²SCAN+rVV10 on Γ alone, at its own lattice constant. The values of HSE06+rVV10, rev-vdW-DF2, RPBE are single points at those structures, and not their own minima or saddles. HSE06's rVV10 has our DFT code's own fitted damping. RPBE has no dispersion. Each value under energies includes the change that r²SCAN+rVV10 gave on a Γ-centred 3×3 k-mesh. The periodic cell is neutral, with one guest, and the sheet free-standing, with no substrate, metal film or field. Energies are static, with no zero-point or thermal terms, and with collinear spin and no spin–orbit coupling.", "search": "The learned potential PET-MAD-S 1.6 proposed the structures: it dropped the atom on up to ten spots of each face (or of one, where they're alike) and put it at 16 random places in the sheet, all within 2.4 Å of the defect's middle, and relaxed 1 way through, of which 1 had its minima relaxed in DFT. The minima and tops given here were then relaxed in r²SCAN+rVV10, with every atom free and the cell fixed, the tops by a climbing elastic band. The atom was also dropped into the widest channel in r²SCAN+rVV10 itself. The path is the lowest over all those hops, which may be joined through copies by symmetry. Hops that looked far lower than the highest weren't climbed. No path was tried on which the atom stays behind in place of one of the sheet's, so a lower route may exist. The landings and the path were chosen on the coarser k-mesh. In choosing the deepest minimum, one more within 0.15 eV of the lowest was also compared on the finer one.", "lab_check": "The barriers are unchecked, as we found no measured one for a metal's passage through a known opening. Against related measurements, mostly on supported sheets or bulk crystals, r²SCAN+rVV10 missed two of our marks. Taking a top under the free atom's energy plus 0.3 eV as passable, it gave 4 of 5 reported outcomes (3 of them inferred with DFT's help), but not the only one that was blocked, Au at bilayer silica. For K on graphene it gave a binding 46% (0.46 eV) stronger, and a height just over 7% lower, than those on graphite, against marks of 25% and 7%. It met our marks on 6 bond lengths in graphene's holes (1.2% off on average; 4 are EXAFS fits of N-doped carbon powders) and on adatoms' sites and magnetism (5 of 6 right, but not Co's site).", "known_errors": "The search can miss a lower path or minimum. A second one, with other random starts and twice the effort, moved 5 of 58 random cases' barriers by over 0.1 eV: one down by 0.4 eV (53%), and four up by 8 to 14%. Another learned potential led DFT to a barrier over 0.1 eV lower in 2 of 27 (by 4 to 5%), and to such a deeper minimum in 1 of 28 (by 7% of its binding). Cells about twice as large moved 10 barriers by 0.05 eV on average (1.5% of their mean, but 45% of the smallest), and their binding energies by up to 7%, though the cases that depend most on the k-mesh weren't among them. In 4 cases VASP, on the same structures, differed by up to 0.02 eV in the barrier (at most 8%) and up to 0.13 eV in the binding energy (29% of that one).", "definitions": "A minimum counts if the guest has pulled none of the sheet's atoms from its place and lies within 3.2 Å of the defect's axis, or else only where no other was found. A landing is the lowest such one that an atom dropped from that side relaxed into, which can lie within the sheet, or at which the proposed paths stopped at over 2.1 Å from the middle on that side, if the way from there has the same top. A barrier is the path's top over that landing, so it leaves out the energy to get away again afterwards. The binding energy is the free atom's and the empty sheet's, less that of the deepest minimum that counts, which needn't lie on the path. A height is over the sheet's middle plane, as that lies about the atom. The solid metal is fcc Cu.", "empty_sheet": {"cell": "W26S54", "unstrained_lattice_constant_A": 3.17, "faces_are_alike": true, "widest_straight_channel_radius_to_the_nuclei_A": 1.91, "cell_moment_muB": {"r²SCAN+rVV10": 0.0, "HSE06+rVV10": 0.0, "rev-vdW-DF2": 0.0, "RPBE": 0.0}, "highest_filled_and_lowest_empty_level_from_the_upper_vacuum_eV": {"r²SCAN+rVV10": [-5.85, -5.22], "HSE06+rVV10": [-6.18, -5.13]}, "about": "This is the lowest form that was found from starts near the plain cut. One whose atoms have hopped to other sites could be lower.", "largest_move_as_the_opening_relaxed_A": 0.09}, "free_atom_moment_muB": {"r²SCAN+rVV10": 1.0, "HSE06+rVV10": 1.0, "rev-vdW-DF2": 1.0, "RPBE": 1.0}, "outcome": "In r²SCAN+rVV10 the opening holds the atom 3.8 eV more tightly than the perfect sheet does, so getting away costs more than passing.", "energies": {"barrier_from_above_eV": {"r²SCAN+rVV10": 0.09, "HSE06+rVV10": 0.06, "rev-vdW-DF2": 0.07, "RPBE": 0.07}, "binding_energy_eV": {"r²SCAN+rVV10": 5.25, "HSE06+rVV10": 4.92, "rev-vdW-DF2": 4.52, "RPBE": 3.83}, "top_over_the_free_atom_eV": {"r²SCAN+rVV10": -5.16, "HSE06+rVV10": -4.85, "rev-vdW-DF2": -4.45, "RPBE": -3.76}, "deepest_minimum_over_the_solid_metal_eV": {"r²SCAN+rVV10": -1.12}, "top_over_the_solid_metal_eV": {"r²SCAN+rVV10": -1.03}, "deepest_minimum_over_an_adatom_on_the_perfect_sheet_eV": {"r²SCAN+rVV10": -3.8, "HSE06+rVV10": -3.96, "rev-vdW-DF2": -3.41, "RPBE": -3.29}, "top_over_an_adatom_on_the_perfect_sheet_eV": {"r²SCAN+rVV10": -3.72, "HSE06+rVV10": -3.89, "rev-vdW-DF2": -3.34, "RPBE": -3.22}}, "agreement": {"barrier_from_above": "The 4 functionals span 0.03 eV, and agree on the sign.", "binding_energy": "The 4 functionals span 1.42 eV (27% of r²SCAN+rVV10's value), and agree on the sign.", "top_over_the_free_atom": "The 4 functionals span 1.40 eV (27% of r²SCAN+rVV10's value), and agree on the sign."}, "landing_from_above": {"height_A": 0.49, "nearest_neighbours_A": {"S": [2.26, 2.27, 2.27, 2.39], "W": [2.95, 2.95]}, "guest_hirshfeld_moment_muB": 0.04, "guest_bader_charge_e": 0.59, "largest_move_of_a_sheet_atom_A": 0.38, "cell_moment_muB": {"r²SCAN+rVV10": 1.0, "HSE06+rVV10": 1.0, "rev-vdW-DF2": 1.0, "RPBE": 1.0}, "highest_filled_and_lowest_empty_level_from_the_upper_vacuum_eV": {"r²SCAN+rVV10": [-5.44, -5.05], "HSE06+rVV10": [-5.71, -4.93]}}, "top_of_the_path": {"height_A": -0.0, "nearest_neighbours_A": {"S": [2.32, 2.33, 2.37, 2.37], "W": [2.96, 2.96]}, "guest_hirshfeld_moment_muB": 0.07, "guest_bader_charge_e": 0.62, "largest_move_of_a_sheet_atom_A": 0.25, "cell_moment_muB": {"r²SCAN+rVV10": 1.0, "HSE06+rVV10": 1.0, "rev-vdW-DF2": 1.0, "RPBE": 1.0}, "highest_filled_and_lowest_empty_level_from_the_upper_vacuum_eV": {"r²SCAN+rVV10": [-5.51, -5.08], "HSE06+rVV10": [-5.79, -4.95]}, "energy_of_bending_the_sheet_alone_eV": 0.19}, "path": {"about": "From above to below, in r²SCAN+rVV10, without the finer mesh. Energies count from the landing from above, and the images' include the smearing's entropy.", "steps": [{"minimum_eV": 0.0, "height_A": 0.49, "nearest_neighbours_A": {"S": [2.26, 2.27, 2.27, 2.39], "W": [2.95, 2.95]}}, {"hop": "climbed", "top_eV": 0.09, "images_height_A": [0.49, 0.38, -0.0, -0.25, -0.49], "images_eV": [0.0, 0.05, 0.09, 0.08, 0.0], "images_cell_moment_muB": [1.0, 1.0, 1.0, 1.0, 1.0]}, {"minimum_eV": 0.0, "height_A": -0.49, "nearest_neighbours_A": {"S": [2.26, 2.27, 2.27, 2.39], "W": [2.95, 2.95]}}], "crosses_this_far_from_the_axis_A": 0.3, "higher_paths_tops_eV": [0.11]}, "structures": {"about": "Cartesian positions in Å, from r²SCAN+rVV10, of the guest and of 24 of the sheet's atoms about its way.", "cell": [[14.265, 8.236, 0.0], [-14.265, 8.236, 0.0], [0.0, 0.0, 17.0]], "empty": ["W 3.18 -0.07 0.00", "S 4.80 -0.94 1.56", "S 4.80 -0.94 -1.56", "S -3.12 1.80 1.54", "S -3.12 1.80 -1.54", "S 1.66 -0.96 1.56", "S 1.66 -0.96 -1.56", "W -1.53 2.79 0.00", "S 0.00 1.92 1.56", "S 0.00 1.91 -1.56", "W 1.53 2.79 0.00", "S 3.12 1.80 1.54", "S 3.12 1.80 -1.54", "S 1.59 4.62 -1.56", "W -1.65 -2.72 0.00", "S 0.00 -3.61 1.54", "S 0.00 -3.61 -1.54", "W 1.65 -2.72 0.00", "S 3.21 -3.69 1.56", "S 3.21 -3.69 -1.56", "S -3.21 -3.69 1.56", "W -3.18 -0.07 0.00", "S -1.66 -0.96 1.56", "S -1.66 -0.96 -1.56"], "landing_from_above": ["Cu 0.29 -0.17 0.52", "W 3.22 -0.07 0.13", "S 4.87 -0.95 1.63", "S 4.76 -0.93 -1.50", "S -3.15 1.82 1.46", "S -3.18 1.83 -1.65", "S 1.88 -1.08 1.85", "S 1.58 -0.91 -1.35", "W -1.60 2.79 -0.10", "S -0.02 1.86 1.49", "S 0.00 1.97 -1.64", "W 1.53 2.80 -0.03", "S 3.12 1.84 1.59", "S 3.13 1.77 -1.50", "S 1.60 4.62 -1.58", "W -1.66 -2.72 -0.03", "S -0.03 -3.63 1.59", "S 0.04 -3.59 -1.50", "W 1.67 -2.75 0.13", "S 3.25 -3.74 1.63", "S 3.19 -3.66 -1.50", "S -3.21 -3.67 1.55", "W -3.21 -0.01 -0.10", "S -1.62 -0.91 1.49", "S -1.71 -0.98 -1.64"], "top_of_the_path": ["Cu 0.27 -0.15 0.00", "W 3.23 -0.07 -0.06", "S 4.80 -0.93 1.55", "S 4.84 -0.95 -1.58", "S -3.15 1.87 1.56", "S -3.19 1.80 -1.56", "S 1.72 -1.00 1.60", "S 1.73 -0.99 -1.60", "W -1.60 2.79 -0.09", "S -0.01 1.75 1.37", "S -0.04 2.02 -1.74", "W 1.52 2.78 -0.12", "S 3.10 1.81 1.46", "S 3.15 1.80 -1.62", "S 1.59 4.65 -1.63", "W -1.65 -2.71 0.12", "S 0.02 -3.63 1.62", "S -0.01 -3.59 -1.46", "W 1.67 -2.76 0.06", "S 3.24 -3.71 1.58", "S 3.20 -3.69 -1.55", "S -3.23 -3.70 1.63", "W -3.22 -0.01 0.09", "S -1.77 -0.98 1.74", "S -1.52 -0.86 -1.37"]}, "run_times": ["relaxation with r²SCAN+rVV10 in our DFT code (3 atoms): 5 s on 8 vCPUs (AMD EPYC).", "starting structures, relaxed by the learned potential PET-MAD-S 1.6 (80 atoms): 46 s on 4 vCPUs (AMD EPYC).", "r²SCAN+rVV10 relaxations in our DFT code, with searches for lower electronic states, 26 runs (80 to 81 atoms): 65 to 281 s each on 16 vCPUs (AMD EPYC).", "a search for resting places and paths, by the learned potential PET-MAD-S 1.6 (81 atoms): 136 s on 8 vCPUs (Intel Xeon).", "r²SCAN+rVV10 climbing elastic band in our DFT code, with a search for lower electronic states at its top, 3 runs (81 atoms): 526 to 817 s each on 16 vCPUs (AMD EPYC).", "single points in our DFT code, with searches for lower electronic states, by r²SCAN+rVV10, rev-vdW-DF2, RPBE, 5 runs (1 to 81 atoms): 31 to 1,073 s each on 16 vCPUs (AMD EPYC).", "HSE06+rVV10 single point in our DFT code, started from r²SCAN+rVV10's, with searches for lower electronic states, 4 runs (1 to 81 atoms): 22 to 60 s each on one H200.", "single points in our DFT code, with searches for lower electronic states, by r²SCAN+rVV10 (80 atoms): 89 s on 16 vCPUs (AMD EPYC).", "r²SCAN+rVV10 relaxation of the solid metal in our DFT code (1 atoms): 8 s on 8 vCPUs (AMD EPYC)."]}